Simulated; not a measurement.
{"material": "amorphous Mg₀.₉Er₀.₁O₁.₀₅ on Si", "family": "amorphous insulators on silicon, germanium and other cubic channels", "design": {"channel": "Si", "host": "Mg", "guest": "Er", "share": 0.1, "nitrogen": 0}, "what": "one periodic stack of amorphous Mg₀.₉Er₀.₁O₁.₀₅ and Si(001), with two interfaces", "formula": "Er6Mg58O83Si88", "method": "A stack is periodic, with two abrupt interfaces on Si(001), and has no native oxide, interlayer, hydrogen or fixed charge. The insulator has just enough extra anions to take the electrons of the faces' cut bonds. The insulator was melted and quenched between the faces by the learned potential PET-MAD, with every mass set to 25 u, under restraints that keep the channel whole, its back bonds free of anions, the anions apart and the film unpolarised. Then r²SCAN relaxed it for up to about eight steps at one k-point, with the channel's inner planes held, and lined up the two sides by the potentials at their atoms. The insulator's edges are medians over 6 cells of the glass alone, which PET-MAD quenched and r²SCAN relaxed. They are from PBE0 with 1/ε∞ of exact exchange, in one snapshot of PET-MAD's zero-point and 300 K vibrations. The channel's edges are HSE06's at r²SCAN's lattice, with the valence edge raised as spin–orbit coupling raises r²SCAN's. The code is our DFT code, but for the channel's lattice and spin–orbit shift and the glass's ε∞, which are VASP's.", "check_against_measurements": {"summary": "This method failed its check, against internal photoemission from one group on 12 channels and photoemission from seven groups on silicon. Between channels, a change in the insulator's conduction edge over the channel's valence edge was 0.68 eV off (root mean square), where 0.5 was allowed and predicting no change gives 0.70. A change of insulator was 0.69 eV off for electrons, against 0.64, and 0.87 for holes, against 0.92. Without silica, both were about twice as far off as predicting no change. Against internal photoemission, the conduction edges of insulators other than silica lay 0.5 eV too low on silicon, on average, and 0.5 eV too high on germanium. Barriers for holes were 0.7 eV too high on average, and Al₂O₃'s and HfO₂'s on silicon 0.9 to 2.3 eV too high. Nine of the alloy channels weren't compared, SiGe among them. The channel's gap, which the barrier for electrons subtracts, is unchecked, as are the density, the permittivity and the bonds.", "properties": {}}, "known_limit": "Where our DFT code holds a lanthanide's 4f shell in the core, it uses pslibrary's PAW files with an added f projector. That projector was set by agreement with VASP, so a repeat in VASP isn't wholly independent.", "caveats": ["The potential feels no long-range field, and it sets where the ions near the interface end up, and so the interface's dipole. Melting eight pairs again in r²SCAN moved their mean barriers by up to 0.7 eV, and the standard errors leave that out.", "A stack has a gap if r²SCAN gives it over 0.3 eV at its one k-point. The others are averaged in, and the mean is unsound if they are the majority.", "The learned potential treated Er as Y. DFT has Er with its 4f shell in the core, so the edges leave out any 4f levels.", "By our own rule, a cell is partly crystallised if its cations' strongest Bragg peak is over half a perfect crystal's. Glassy ones have 0.15 to 0.4 of it, and some lie between.", "The hybrid's gaps of these glasses can miss those of real films by about 2 eV either way. Silica's is 9.9 eV against a measured 8.9 (Afanas'ev and Stesmans, 2000)."], "against_photoemission": "This very pair wasn't compared. In the check's MgO on Si, the insulator's conduction edge over the channel's valence edge is 0.80 eV below one group's measured value, and the barrier for holes is 0.31 eV above what follows from that group's gap of the insulator. This design may miss by another amount.", "this_stack": {"electron_barrier_ev": 1.178, "hole_barrier_ev": 3.433, "r2scan_gap_at_one_k_point_ev": 1.271}, "mean_of_all_stacks": {"electron_barrier_ev": 1.345, "hole_barrier_ev": 3.266, "percent_with_a_gap": 100.0}, "partly_crystallised": false, "strongest_bragg_peak_of_the_cations": 0.269, "mean_atom_of_the_channel_faces": {"bonds_to_insulator_anions": 2.0, "bonds_to_insulator_cations": 0.125, "bonds_along_the_face": 0.0, "share_with_under_four_bonds": 0.0}, "largest_force_left_ev_angstrom": 0.339, "quench_ps": 14.4, "structure_from_learned_potential": {"lattice_angstrom": [[10.88, 0.0, 0.0], [0.0, 10.88, 0.0], [0.0, 0.0, 31.09]], "sites_fractional": [["Si", 0.0298, 0.0231, 0.4381], ["Si", 0.2467, 0.2339, 0.4403], ["Si", 0.9767, 0.485, 0.4428], ["Si", 0.27, 0.7777, 0.4331], ["Si", 0.4886, 0.9783, 0.4359], ["Si", 0.7803, 0.2625, 0.4377], ["Si", 0.5234, 0.5208, 0.4326], ["Si", 0.7268, 0.7338, 0.4378], ["Si", 0.1318, 0.3825, 0.3998], ["Si", 0.3832, 0.1283, 0.3948], ["Si", 0.1267, 0.8814, 0.3919], ["Si", 0.3796, 0.6309, 0.3919], ["Si", 0.6337, 0.3725, 0.3945], ["Si", 0.883, 0.1231, 0.3937], ["Si", 0.6256, 0.8718, 0.3915], ["Si", 0.8772, 0.628, 0.3969], ["Si", 0.007, 0.2553, 0.3517], ["Si", 0.255, 0.0053, 0.3495], ["Si", 0.9999, 0.7511, 0.3511], ["Si", 0.2506, 0.5015, 0.3516], ["Si", 0.5047, 0.2529, 0.3505], ["Si", 0.753, 0.0013, 0.3505], ["Si", 0.5011, 0.7522, 0.3475], ["Si", 0.7542, 0.5025, 0.3506], ["Si", 0.125, 0.125, 0.3062], ["Si", 0.375, 0.375, 0.3062], ["Si", 0.125, 0.625, 0.3062], ["Si", 0.375, 0.875, 0.3062], ["Si", 0.625, 0.125, 0.3062], ["Si", 0.875, 0.375, 0.3062], ["Si", 0.625, 0.625, 0.3062], ["Si", 0.875, 0.875, 0.3062], ["Si", 0.0, 0.0, 0.2625], ["Si", 0.25, 0.25, 0.2625], ["Si", 0.0, 0.5, 0.2625], ["Si", 0.25, 0.75, 0.2625], ["Si", 0.5, 0.0, 0.2625], ["Si", 0.75, 0.25, 0.2625], ["Si", 0.5, 0.5, 0.2625], ["Si", 0.75, 0.75, 0.2625], ["Si", 0.125, 0.375, 0.2187], ["Si", 0.375, 0.125, 0.2187], ["Si", 0.125, 0.875, 0.2187], ["Si", 0.375, 0.625, 0.2187], ["Si", 0.625, 0.375, 0.2187], ["Si", 0.875, 0.125, 0.2187], ["Si", 0.625, 0.875, 0.2187], ["Si", 0.875, 0.625, 0.2187], ["Si", 0.0, 0.25, 0.175], ["Si", 0.25, 0.0, 0.175], ["Si", 0.0, 0.75, 0.175], ["Si", 0.25, 0.5, 0.175], ["Si", 0.5, 0.25, 0.175], ["Si", 0.75, 0.0, 0.175], ["Si", 0.5, 0.75, 0.175], ["Si", 0.75, 0.5, 0.175], ["Si", 0.125, 0.125, 0.1312], ["Si", 0.375, 0.375, 0.1312], ["Si", 0.125, 0.625, 0.1312], ["Si", 0.375, 0.875, 0.1312], ["Si", 0.625, 0.125, 0.1312], ["Si", 0.875, 0.375, 0.1312], ["Si", 0.625, 0.625, 0.1312], ["Si", 0.875, 0.875, 0.1312], ["Si", 0.0014, 0.9956, 0.0897], ["Si", 0.2526, 0.2512, 0.085], ["Si", 0.9989, 0.5009, 0.086], ["Si", 0.2535, 0.7525, 0.0851], ["Si", 0.4956, 0.9989, 0.0862], ["Si", 0.7468, 0.2548, 0.0882], ["Si", 0.4907, 0.5086, 0.0862], ["Si", 0.7532, 0.75, 0.086], ["Si", 0.1312, 0.3848, 0.0412], ["Si", 0.369, 0.1166, 0.039], ["Si", 0.1212, 0.8766, 0.0433], ["Si", 0.3814, 0.6406, 0.0362], ["Si", 0.6138, 0.379, 0.0454], ["Si", 0.8765, 0.121, 0.0493], ["Si", 0.6247, 0.8754, 0.0433], ["Si", 0.8734, 0.622, 0.0396], ["Si", 0.0115, 0.2325, 0.0076], ["Si", 0.213, 0.0169, 0.9942], ["Si", 0.0194, 0.7352, 0.9979], ["Si", 0.2364, 0.5321, 0.9938], ["Si", 0.518, 0.229, 0.0007], ["Si", 0.7357, 0.0196, 0.004], ["Si", 0.5384, 0.7487, 0.9888], ["Si", 0.7171, 0.5166, 0.9996], ["Mg", 0.9481, 0.7126, 0.6064], ["Mg", 0.8711, 0.2046, 0.8648], ["O", 0.757, 0.436, 0.9585], ["Mg", 0.7505, 0.2545, 0.9532], ["Mg", 0.2015, 0.8006, 0.8329], ["Mg", 0.4074, 0.3113, 0.6571], ["O", 0.5248, 0.6384, 0.8591], ["Mg", 0.9845, 0.6658, 0.8605], ["Mg", 0.4704, 0.2791, 0.7562], ["O", 0.8106, 0.3534, 0.5634], ["Mg", 0.4921, 0.0209, 0.8089], ["Mg", 0.0569, 0.437, 0.8494], ["O", 0.5985, 0.8621, 0.7045], ["O", 0.9819, 0.577, 0.802], ["Mg", 0.0969, 0.659, 0.517], ["O", 0.3168, 0.7078, 0.7074], ["Mg", 0.2075, 0.8906, 0.6099], ["O", 0.0447, 0.8298, 0.8659], ["Er", 0.3282, 0.5754, 0.8777], ["O", 0.3028, 0.784, 0.8847], ["Mg", 0.7698, 0.9686, 0.8177], ["O", 0.2165, 0.7439, 0.4804], ["Er", 0.1597, 0.4314, 0.579], ["Mg", 0.5996, 0.8448, 0.5116], ["O", 0.1384, 0.1277, 0.4489], ["Mg", 0.6284, 0.3544, 0.5749], ["Er", 0.9901, 0.1718, 0.6914], ["O", 0.9661, 0.0684, 0.8949], ["O", 0.3592, 0.3767, 0.7138], ["O", 0.6119, 0.2143, 0.7226], ["O", 0.1165, 0.1365, 0.9842], ["Mg", 0.1438, 0.5294, 0.7765], ["Mg", 0.7772, 0.8578, 0.6979], ["O", 0.4835, 0.2667, 0.9525], ["O", 0.844, 0.5691, 0.8793], ["Mg", 0.4492, 0.796, 0.6751], ["O", 0.8071, 0.3897, 0.6621], ["O", 0.3687, 0.9175, 0.6383], ["Mg", 0.0028, 0.2417, 0.7844], ["Mg", 0.0513, 0.0016, 0.8463], ["Mg", 0.9148, 0.4642, 0.7109], ["Mg", 0.8627, 0.5488, 0.547], ["O", 0.8573, 0.3192, 0.816], ["Mg", 0.6756, 0.262, 0.6676], ["O", 0.7561, 0.8068, 0.4828], ["O", 0.8194, 0.6238, 0.7073], ["Mg", 0.8894, 0.6969, 0.7619], ["O", 0.7965, 0.858, 0.7659], ["O", 0.0065, 0.9887, 0.488], ["Mg", 0.4075, 0.5509, 0.708], ["O", 0.293, 0.2427, 0.4903], ["O", 0.9927, 0.5269, 0.5927], ["O", 0.0239, 0.8098, 0.7269], ["O", 0.564, 0.387, 0.6379], ["Mg", 0.8923, 0.9119, 0.9138], ["O", 0.2928, 0.4465, 0.6329], ["Mg", 0.956, 0.9607, 0.754], ["Mg", 0.8238, 0.4923, 0.8201], ["O", 0.2917, 0.4796, 0.949], ["Er", 0.4686, 0.0537, 0.5964], ["O", 0.3914, 0.18, 0.8039], ["Mg", 0.4434, 0.3174, 0.5136], ["Mg", 0.8916, 0.2072, 0.5362], ["O", 0.5169, 0.6179, 0.7498], ["Mg", 0.7054, 0.6841, 0.8654], ["O", 0.7261, 0.6337, 0.8019], ["O", 0.2215, 0.9822, 0.825], ["O", 0.1344, 0.6424, 0.9803], ["O", 0.9912, 0.5308, 0.4921], ["Mg", 0.4719, 0.8135, 0.8646], ["O", 0.6531, 0.1064, 0.8088], ["O", 0.7336, 0.6151, 0.5896], ["O", 0.6237, 0.6256, 0.4507], ["O", 0.9869, 0.7994, 0.9523], ["Mg", 0.8886, 0.891, 0.521], ["O", 0.9303, 0.0653, 0.8057], ["Mg", 0.3815, 0.7305, 0.7673], ["O", 0.6272, 0.0948, 0.6407], ["Mg", 0.8986, 0.4455, 0.9215], ["O", 0.7599, 0.205, 0.4848], ["O", 0.4829, 0.4515, 0.555], ["O", 0.2343, 0.9537, 0.9476], ["O", 0.1184, 0.0273, 0.6466], ["Mg", 0.1537, 0.1672, 0.61], ["O", 0.6466, 0.1432, 0.9915], ["O", 0.9938, 0.3271, 0.8894], ["O", 0.8404, 0.841, 0.6365], ["O", 0.543, 0.2019, 0.5496], ["Mg", 0.6308, 0.7653, 0.7643], ["O", 0.9327, 0.273, 0.966], ["O", 0.8801, 0.3716, 0.446], ["O", 0.768, 0.9741, 0.956], ["O", 0.0946, 0.524, 0.7142], ["Mg", 0.1384, 0.699, 0.6954], ["O", 0.5123, 0.6539, 0.6399], ["Mg", 0.6274, 0.9547, 0.9145], ["O", 0.7435, 0.8666, 0.8728], ["O", 0.8819, 0.0125, 0.6975], ["Mg", 0.3376, 0.3192, 0.9252], ["O", 0.4698, 0.7371, 0.5323], ["Mg", 0.19, 0.405, 0.6831], ["Mg", 0.5663, 0.5427, 0.8043], ["Mg", 0.9996, 0.8959, 0.6665], ["Er", 0.5591, 0.245, 0.8557], ["Mg", 0.2735, 0.2727, 0.839], ["Mg", 0.1648, 0.1027, 0.5164], ["Mg", 0.914, 0.3786, 0.6144], ["O", 0.3748, 0.882, 0.4515], ["Mg", 0.663, 0.0981, 0.5204], ["Mg", 0.4417, 0.5133, 0.6102], ["O", 0.1103, 0.1221, 0.7422], ["Mg", 0.7472, 0.9761, 0.6074], ["Mg", 0.308, 0.0152, 0.8907], ["O", 0.3887, 0.0517, 0.7262], ["O", 0.2614, 0.6492, 0.8035], ["O", 0.7155, 0.2172, 0.895], ["O", 0.0719, 0.3066, 0.643], ["Mg", 0.0693, 0.1917, 0.9212], ["O", 0.629, 0.6286, 0.9823], ["O", 0.1272, 0.5758, 0.8806], ["Mg", 0.5623, 0.0437, 0.7045], ["O", 0.6078, 0.9088, 0.5717], ["Mg", 0.329, 0.8451, 0.5174], ["O", 0.0794, 0.2232, 0.555], ["O", 0.817, 0.043, 0.552], ["O", 0.1001, 0.768, 0.6367], ["O", 0.903, 0.2964, 0.7345], ["O", 0.9576, 0.7409, 0.5444], ["Mg", 0.402, 0.5751, 0.519], ["O", 0.3916, 0.3812, 0.8683], ["Mg", 0.2638, 0.0778, 0.7719], ["O", 0.5278, 0.8192, 0.9434], ["O", 0.1462, 0.3552, 0.8041], ["O", 0.4471, 0.4596, 0.4715], ["O", 0.5538, 0.0002, 0.4826], ["Mg", 0.1536, 0.7952, 0.9219], ["Er", 0.6977, 0.5633, 0.6564], ["Mg", 0.7314, 0.2502, 0.7734], ["O", 0.4863, 0.0034, 0.8751], ["Mg", 0.2854, 0.043, 0.6764], ["O", 0.3285, 0.1724, 0.6308], ["O", 0.5928, 0.3655, 0.7987], ["O", 0.4905, 0.8445, 0.7989], ["Mg", 0.5857, 0.7303, 0.5864], ["O", 0.2591, 0.9765, 0.5529], ["O", 0.2397, 0.1883, 0.8956], ["O", 0.2368, 0.5701, 0.5426]]}, "structure_after_r2scan": {"lattice_angstrom": [[10.88, 0.0, 0.0], [0.0, 10.88, 0.0], [0.0, 0.0, 31.09]], "sites_fractional": [["Si", 0.024, 0.0251, 0.4372], ["Si", 0.2431, 0.2327, 0.4397], ["Si", 0.9684, 0.4836, 0.4447], ["Si", 0.2659, 0.7706, 0.4328], ["Si", 0.4835, 0.9727, 0.4358], ["Si", 0.7757, 0.2608, 0.4383], ["Si", 0.5226, 0.519, 0.4329], ["Si", 0.7275, 0.729, 0.4392], ["Si", 0.1273, 0.3832, 0.4013], ["Si", 0.3825, 0.1276, 0.3952], ["Si", 0.1218, 0.8777, 0.393], ["Si", 0.379, 0.6284, 0.3919], ["Si", 0.6325, 0.3719, 0.3946], ["Si", 0.8798, 0.1257, 0.3932], ["Si", 0.6257, 0.8692, 0.3928], ["Si", 0.8748, 0.6246, 0.397], ["Si", 0.0061, 0.256, 0.3516], ["Si", 0.2524, 0.0028, 0.3502], ["Si", 0.9979, 0.7486, 0.3508], ["Si", 0.2486, 0.4999, 0.3516], ["Si", 0.5039, 0.2517, 0.3504], ["Si", 0.7513, 0.9999, 0.3506], ["Si", 0.5009, 0.7512, 0.3478], ["Si", 0.7526, 0.5008, 0.3503], ["Si", 0.125, 0.125, 0.3062], ["Si", 0.375, 0.375, 0.3062], ["Si", 0.125, 0.625, 0.3062], ["Si", 0.375, 0.875, 0.3062], ["Si", 0.625, 0.125, 0.3062], ["Si", 0.875, 0.375, 0.3062], ["Si", 0.625, 0.625, 0.3062], ["Si", 0.875, 0.875, 0.3062], ["Si", 0.0, 0.0, 0.2625], ["Si", 0.25, 0.25, 0.2625], ["Si", 0.0, 0.5, 0.2625], ["Si", 0.25, 0.75, 0.2625], ["Si", 0.5, 0.0, 0.2625], ["Si", 0.75, 0.25, 0.2625], ["Si", 0.5, 0.5, 0.2625], ["Si", 0.75, 0.75, 0.2625], ["Si", 0.125, 0.375, 0.2187], ["Si", 0.375, 0.125, 0.2187], ["Si", 0.125, 0.875, 0.2187], ["Si", 0.375, 0.625, 0.2187], ["Si", 0.625, 0.375, 0.2187], ["Si", 0.875, 0.125, 0.2187], ["Si", 0.625, 0.875, 0.2187], ["Si", 0.875, 0.625, 0.2187], ["Si", 0.0, 0.25, 0.175], ["Si", 0.25, 0.0, 0.175], ["Si", 0.0, 0.75, 0.175], ["Si", 0.25, 0.5, 0.175], ["Si", 0.5, 0.25, 0.175], ["Si", 0.75, 0.0, 0.175], ["Si", 0.5, 0.75, 0.175], ["Si", 0.75, 0.5, 0.175], ["Si", 0.125, 0.125, 0.1312], ["Si", 0.375, 0.375, 0.1312], ["Si", 0.125, 0.625, 0.1312], ["Si", 0.375, 0.875, 0.1312], ["Si", 0.625, 0.125, 0.1312], ["Si", 0.875, 0.375, 0.1312], ["Si", 0.625, 0.625, 0.1312], ["Si", 0.875, 0.875, 0.1312], ["Si", 0.001, 0.9944, 0.0901], ["Si", 0.2546, 0.2494, 0.0852], ["Si", 0.9998, 0.4997, 0.0869], ["Si", 0.2536, 0.75, 0.0858], ["Si", 0.496, 0.9983, 0.0869], ["Si", 0.7466, 0.2531, 0.0878], ["Si", 0.4931, 0.5047, 0.086], ["Si", 0.7515, 0.7513, 0.0867], ["Si", 0.131, 0.3821, 0.0424], ["Si", 0.3717, 0.1139, 0.039], ["Si", 0.1206, 0.873, 0.0443], ["Si", 0.3779, 0.6333, 0.0374], ["Si", 0.615, 0.3754, 0.0436], ["Si", 0.872, 0.1149, 0.0495], ["Si", 0.623, 0.8759, 0.0437], ["Si", 0.8702, 0.6193, 0.0422], ["Si", 0.015, 0.2249, 0.0117], ["Si", 0.213, 0.0121, 0.9957], ["Si", 0.0116, 0.7331, 0.001], ["Si", 0.2285, 0.5305, 0.9943], ["Si", 0.5173, 0.2276, 0.9987], ["Si", 0.7283, 0.0218, 0.0021], ["Si", 0.5323, 0.7397, 0.9935], ["Si", 0.7219, 0.5143, 0.9996], ["Mg", 0.9263, 0.698, 0.6033], ["Mg", 0.8369, 0.1736, 0.8602], ["O", 0.7741, 0.4454, 0.9575], ["Mg", 0.7769, 0.2669, 0.9408], ["Mg", 0.1953, 0.7984, 0.8352], ["Mg", 0.3874, 0.29, 0.6553], ["O", 0.4931, 0.6331, 0.8634], ["Mg", 0.9718, 0.6448, 0.852], ["Mg", 0.4395, 0.2516, 0.7528], ["O", 0.7942, 0.3318, 0.563], ["Mg", 0.4647, 0.9993, 0.8152], ["Mg", 0.9936, 0.3909, 0.845], ["O", 0.5627, 0.8497, 0.7019], ["O", 0.9443, 0.5556, 0.796], ["Mg", 0.0956, 0.6565, 0.5198], ["O", 0.2904, 0.6845, 0.7052], ["Mg", 0.1636, 0.8633, 0.6027], ["O", 0.0285, 0.8097, 0.8654], ["Er", 0.2865, 0.5591, 0.876], ["O", 0.2715, 0.7552, 0.8897], ["Mg", 0.7389, 0.9515, 0.814], ["O", 0.217, 0.7303, 0.4803], ["Er", 0.1467, 0.4141, 0.5763], ["Mg", 0.5963, 0.8332, 0.5108], ["O", 0.1387, 0.1228, 0.4476], ["Mg", 0.6108, 0.3303, 0.5767], ["Er", 0.9728, 0.1496, 0.6894], ["O", 0.9475, 0.0522, 0.8949], ["O", 0.335, 0.357, 0.7121], ["O", 0.59, 0.1992, 0.7231], ["O", 0.1183, 0.131, 0.9876], ["Mg", 0.1103, 0.5067, 0.7769], ["Mg", 0.741, 0.8534, 0.6955], ["O", 0.463, 0.2614, 0.9524], ["O", 0.8197, 0.5707, 0.8746], ["Mg", 0.42, 0.7747, 0.6705], ["O", 0.7891, 0.372, 0.6589], ["O", 0.3375, 0.8946, 0.6334], ["Mg", 0.9762, 0.2151, 0.7809], ["Mg", 0.0243, 0.9819, 0.8456], ["Mg", 0.8899, 0.4415, 0.7108], ["Mg", 0.8427, 0.5049, 0.5448], ["O", 0.8409, 0.3062, 0.8146], ["Mg", 0.6566, 0.2455, 0.6682], ["O", 0.761, 0.7966, 0.4855], ["O", 0.7895, 0.5962, 0.7059], ["Mg", 0.8539, 0.6818, 0.7582], ["O", 0.7621, 0.8459, 0.7621], ["O", 0.9928, 0.0025, 0.4879], ["Mg", 0.3852, 0.5296, 0.7083], ["O", 0.2845, 0.2427, 0.4904], ["O", 0.9794, 0.5078, 0.588], ["O", 0.9947, 0.7911, 0.7276], ["O", 0.5455, 0.3731, 0.6385], ["Mg", 0.87, 0.8947, 0.9139], ["O", 0.2739, 0.4266, 0.6303], ["Mg", 0.9286, 0.9454, 0.7523], ["Mg", 0.7813, 0.4811, 0.8171], ["O", 0.2741, 0.4804, 0.9476], ["Er", 0.4413, 0.0336, 0.5928], ["O", 0.3707, 0.1672, 0.8057], ["Mg", 0.4388, 0.3094, 0.5122], ["Mg", 0.8825, 0.1903, 0.5333], ["O", 0.4787, 0.5982, 0.7533], ["Mg", 0.68, 0.6842, 0.863], ["O", 0.6894, 0.6296, 0.8009], ["O", 0.1999, 0.9794, 0.8287], ["O", 0.1239, 0.6393, 0.982], ["O", 0.9765, 0.5391, 0.4937], ["Mg", 0.4458, 0.7965, 0.8901], ["O", 0.6245, 0.0933, 0.8101], ["O", 0.7361, 0.6066, 0.5863], ["O", 0.6231, 0.6221, 0.4528], ["O", 0.9711, 0.7952, 0.9555], ["Mg", 0.8929, 0.8927, 0.523], ["O", 0.899, 0.0474, 0.8062], ["Mg", 0.3434, 0.7101, 0.7664], ["O", 0.5974, 0.082, 0.6401], ["Mg", 0.9131, 0.478, 0.9183], ["O", 0.7463, 0.1952, 0.4837], ["O", 0.4785, 0.4404, 0.5545], ["O", 0.2247, 0.952, 0.9477], ["O", 0.0898, 0.0101, 0.6441], ["Mg", 0.1344, 0.1499, 0.6078], ["O", 0.6467, 0.1479, 0.9886], ["O", 0.9231, 0.3082, 0.8939], ["O", 0.8109, 0.8247, 0.6358], ["O", 0.5253, 0.1861, 0.5497], ["Mg", 0.5896, 0.7539, 0.762], ["O", 0.9378, 0.2623, 0.9701], ["O", 0.8748, 0.3677, 0.4529], ["O", 0.7533, 0.9659, 0.955], ["O", 0.07, 0.5001, 0.7137], ["Mg", 0.1096, 0.678, 0.6959], ["O", 0.5024, 0.6378, 0.6369], ["Mg", 0.6267, 0.9976, 0.9078], ["O", 0.7211, 0.8669, 0.8713], ["O", 0.8568, 0.9987, 0.6953], ["Mg", 0.3176, 0.3168, 0.9255], ["O", 0.4641, 0.7253, 0.5306], ["Mg", 0.1692, 0.3889, 0.6805], ["Mg", 0.532, 0.5356, 0.8084], ["Mg", 0.9714, 0.8745, 0.6662], ["Er", 0.5332, 0.2397, 0.8527], ["Mg", 0.247, 0.2645, 0.8386], ["Mg", 0.1609, 0.0997, 0.5145], ["Mg", 0.9032, 0.359, 0.6134], ["O", 0.3676, 0.8783, 0.4507], ["Mg", 0.651, 0.0892, 0.5208], ["Mg", 0.4225, 0.4985, 0.6086], ["O", 0.0776, 0.0934, 0.7433], ["Mg", 0.7245, 0.9661, 0.607], ["Mg", 0.2824, 0.0267, 0.8913], ["O", 0.3565, 0.0629, 0.7211], ["O", 0.2226, 0.6341, 0.8065], ["O", 0.6824, 0.1786, 0.8946], ["O", 0.0539, 0.2865, 0.6424], ["Mg", 0.0385, 0.1855, 0.922], ["O", 0.6297, 0.626, 0.9846], ["O", 0.0777, 0.5221, 0.8807], ["Mg", 0.5299, 0.0315, 0.7025], ["O", 0.5904, 0.8975, 0.5711], ["Mg", 0.3268, 0.8388, 0.5158], ["O", 0.0677, 0.2165, 0.5532], ["O", 0.8035, 0.0339, 0.5533], ["O", 0.0711, 0.7457, 0.6393], ["O", 0.8746, 0.269, 0.7316], ["O", 0.0062, 0.7817, 0.5529], ["Mg", 0.3931, 0.5649, 0.5182], ["O", 0.3696, 0.3734, 0.8662], ["Mg", 0.241, 0.0636, 0.7709], ["O", 0.5046, 0.806, 0.9488], ["O", 0.1125, 0.3298, 0.8036], ["O", 0.4462, 0.4532, 0.471], ["O", 0.5465, 0.9888, 0.4832], ["Mg", 0.132, 0.8004, 0.9247], ["Er", 0.6844, 0.5439, 0.6517], ["Mg", 0.7081, 0.236, 0.7719], ["O", 0.4577, 0.9889, 0.8793], ["Mg", 0.2616, 0.0206, 0.6708], ["O", 0.308, 0.1536, 0.6273], ["O", 0.5854, 0.3604, 0.802], ["O", 0.4444, 0.8386, 0.7919], ["Mg", 0.5781, 0.717, 0.5845], ["O", 0.2558, 0.9732, 0.5499], ["O", 0.2088, 0.1937, 0.8967], ["O", 0.2304, 0.5553, 0.544]]}, "definitions": "The barrier for holes is the channel's valence edge less the insulator's, and that for electrons is the insulator's conduction edge less the channel's. By our own rule, the glass's valence edge passes over one filled level for every 20 anions, which in oxides usually puts it 0.2 to 0.7 eV under the highest, and with nitrogen can put it further. Its conduction edge passes over up to as many empty levels that are spread over fewer than ten atoms.", "run_times": ["r²SCAN and HSE06 on the channel's crystal in our DFT code (8 atoms): 26 s on 16 vCPUs (Intel Xeon).", "melt, quench and vibrations of the glass with PET-MAD, 6 runs (127 atoms): 2,416 to 4,914 s each on 4 vCPUs (AMD EPYC).", "r²SCAN relaxation of the glass in our DFT code, 6 runs (127 atoms): 171 to 500 s each on 16 vCPUs (AMD EPYC, Intel Xeon).", "levels of the glass in our DFT code, once with HSE06 and twice with dielectric-dependent PBE0, 6 runs (127 atoms): 329 to 1,251 s each on 16 vCPUs (AMD EPYC, Intel Xeon).", "melt and quench of the insulator on the channel with PET-MAD, 10 runs (235 atoms): 672 to 1,534 s each on 16 vCPUs (AMD EPYC, Intel Xeon).", "r²SCAN relaxation of the stack in our DFT code, 10 runs (235 atoms): 161 to 289 s each on 16 vCPUs (AMD EPYC, Intel Xeon)."]}